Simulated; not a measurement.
{"formula": "TlCaScBr6", "space_group": "P-31c", "property": "electric field gradients and quadrupole couplings", "method": {"name": "r²SCAN+rVV10", "program": "dft", "known_error": "In our tests on 74 crystals, 83 quadrupole couplings of various elements lay typically 10% from the measured ones, and within 25% four times in five, though small ones can be far off."}, "notes": ["The gradients are for atoms at rest. Vzz is the tensor's principal value of largest size. A coupling is the size of eQVzz/h, for the isotope's tabulated quadrupole moment Q (Stone, IAEA, INDC(NDS)-0833, 2021).", "Spin–orbit coupling is left out, which can move the gradients at and beside Tl. In our tests it moved some heavy elements' by next to nothing, and Bi's in Bi₂Se₃ by over half.", "We haven't compared a gradient at Tl with measurement, so the known error doesn't cover it.", "The remaining notes are on the crystal's structure and ground state.", "The gap of a halide in r²SCAN+rVV10 is typically 25 to 35% too narrow, by our tests."], "caution": "Some of these results are doubtful; see the notes after them.", "structure": {"cell": {"a": 7.213, "c": 13.596}, "sites": [["Tl", "2b", 0, 0, 0], ["Ca", "2c", "1/3", "2/3", 0.25], ["Sc", "2d", "2/3", "1/3", 0.25], ["Br", "12i", 0.0229, 0.3839, 0.6347]], "relaxed_in": "r²SCAN+rVV10", "starting_structure": "a calculated one from the Alexandria database"}, "values": {"sites": {"Tl": {"Vzz_1e21_V_per_m2": -0.52, "asymmetry": 0.0}, "Ca": {"Vzz_1e21_V_per_m2": 0.46, "asymmetry": 0.0, "isotope": "43Ca", "quadrupole_coupling_size_MHz": 0.454, "highest_NQR_line_MHz": 0.097}, "Sc": {"Vzz_1e21_V_per_m2": -0.33, "asymmetry": 0.0, "isotope": "45Sc", "quadrupole_coupling_size_MHz": 1.77, "highest_NQR_line_MHz": 0.38}, "Br": {"Vzz_1e21_V_per_m2": 10.9, "asymmetry": 0.87, "Vzz_axis": "towards a neighbouring Sc", "isotope": "79Br", "quadrupole_coupling_size_MHz": 81.0, "highest_NQR_line_MHz": 45.4}}}, "ground_state": {"method": "r²SCAN+rVV10", "program": "dft", "energy_above_hull_meV_per_atom": 29, "magnetic_order": "none"}, "notes_on_the_results": {"notes": ["By Löwdin's projections, Br's p orbital along the axis of Vzz holds 1.74 electrons, and the two across it 1.85 each on average. These counts move charge from anions to cations, so they compare only between sites with like neighbours, and to about 0.03 electron. In our tests an imbalance of under 0.2 electron followed the gradient poorly.", "Where the asymmetry is near 1, Vzz's sign and axis say little."]}, "run_times": {"this_property": ["r²SCAN+rVV10 single point with electric field gradients (18 atoms, 75 k-points): 15 s on 16 vCPUs (Intel Xeon).", "r²SCAN+rVV10 single point (18 atoms, 75 k-points): 15 s on 16 vCPUs (Intel Xeon).", "Together these used 8.0 vCPU-minutes."]}}